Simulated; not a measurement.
{"formula": "Cd4Te3Se", "space_group": "R3m", "property": "point defect", "of": {"defect": "interstitial H"}, "method": {"name": "DD-RSH-CAM supercell at one k-point, with the atoms held where r²SCAN+rVV10 left them after a search in PBEsol, and corrected for its size", "program": "VASP 6.6.1, with our DFT code for the band gap and the permittivities, and pydefect 0.10.1 for the correction", "known_error": "Hydrogen's levels were 0.13 eV from measured ones on average in eight semiconductors."}, "notes": ["Charges from +1 to −1 were calculated, in a supercell of 56 atoms whose images lie 12.0 Å apart. There, at one mean-value k-point, away from Γ, VASP relaxed eleven defect structures with PBEsol, and then, with r²SCAN+rVV10, the best at each charge that the defect held. A relaxation stops, often at its first step in the second functional, once it is predicted to gain under 4 meV more in the first or 8 meV in the second, and that gain is counted. One that runs out of steps may have up to 50 meV left. The size correction (after Kumagai and Oba) uses a static permittivity of 10.5 to 10.6 by axis.", "Only its likeliest places were calculated, so a lower one may have been missed. Only the nearest neighbours are listed, so longer bonds may be left out.", "The remaining notes are on the crystal's structure and ground state.", "Without spin–orbit coupling, a narrow gap in r²SCAN+rVV10 of a compound of Sb, Te, Hg or Tl can be too wide as well as too narrow.", "With spin–orbit coupling a gap in r²SCAN+rVV10 is usually too narrow, so it needn't be nearer the real one than the gap without."], "structure": {"cell": {"a": 4.536, "c": 44.43}, "sites": [["Cd", "3a", 0, 0, 0], ["Cd", "3a", 0, 0, 0.2473], ["Cd", "3a", 0, 0, 0.4948], ["Cd", "3a", 0, 0, 0.7424], ["Te", "3a", 0, 0, 0.184], ["Te", "3a", 0, 0, 0.4315], ["Te", "3a", 0, 0, 0.9364], ["Se", "3a", 0, 0, 0.6829]], "relaxed_in": "r²SCAN+rVV10", "starting_structure": "a calculated one from the Alexandria database"}, "values": {"host_band_gap_eV": 1.58, "stable_charges": [1, -1], "transition_levels": [{"charges": "+1/-1", "above_valence_band_eV": 1.37, "below_conduction_band_eV": 0.2}]}, "ground_state": {"method": "r²SCAN+rVV10", "program": "our DFT code", "energy_above_hull_meV_per_atom": 14, "magnetic_order": "none"}, "notes_on_the_results": {"notes": ["VASP then ran DD-RSH-CAM on three of the defect's structures and on the perfect cell, with the atoms held. Those are the states that were stable in r²SCAN or might become so, and the hybrid hasn't tested any other charge. The valence-band top is the perfect cell's highest level, moved by r²SCAN's step from its k-point to the true top, and the gap of 1.6 eV is DD-RSH-CAM's by our DFT code. These values leave out spin–orbit coupling, which narrows the ground state's gap by 0.26 eV. DD-RSH-CAM's share of exact exchange falls from 100% at short range to 14% at long range, which is the inverse of the crystal's electronic permittivity, and is half way between at 0.4 Å.", "As the Fermi level rises through the gap, the defect's charge goes from +1 to −1. (+1/−1) lies 1.37 eV above the valence-band top and 0.20 eV below the conduction-band bottom. It takes more than one electron at once (negative U), and there the charge 0 lies 0.19 eV higher by a hydrogen-like estimate.", "Counting from the valence-band top, the study from r²SCAN+rVV10's energies, in HSE06's gap of 1.2 eV, has (+1/−1) at 0.97 eV. That puts (+1/−1) 0.22 eV below HSE06's conduction-band bottom.", "At a charge of +1, it has 1 Se at 1.49 Å, and one Cd atom has moved 0.8 Å away from it. At a charge of −1, it has 2 Cd at 1.84 to 2.15 Å.", "The remaining notes are on the crystal's structure and ground state.", "Another structure of this formula, one from the Materials Project in space group Pmm2, lies 6 meV per atom below the crystal."]}, "run_times": {"this_property": ["Our DFT code, r²SCAN DFPT permittivity and Born charges with their ground state (8 atoms, 128 k-points, 432-point k-mesh for the density and further k-points of its own for the field's response): 1.9 min on 16 vCPUs (AMD EPYC).", "Our DFT code, RPA@r²SCAN dielectric matrix at one q-point with its ground state (8 atoms, 4 k-points, 1,101 empty bands, 150 eV screening cutoff): 22 s on 16 vCPUs (AMD EPYC).", "Our DFT code, DD-RSH-CAM single point (8 atoms, 100 k-points): 1.8 min on 16 vCPUs (AMD EPYC).", "Our DFT code, r²SCAN single point, 2 runs (8 atoms): 11 s (49 k-points) and 16 s (128 k-points) on 4 vCPUs (AMD EPYC).", "Our DFT code, r²SCAN single point with band energies, 3 runs (8 atoms, 100 k-points): from 12 s (bands at 3 k-points) to 24 s (bands at 59 k-points) on 4 vCPUs, summing to 59 s.", "Our DFT code, HSE06 single point (8 atoms, 100 k-points): 95 s on 16 vCPUs (AMD EPYC).", "Our DFT code, r²SCAN DFPT Γ-point phonons, permittivity and Born charges with their ground state (8 atoms, 100 k-points, 675-point k-mesh for the density and further k-points of its own for the field's response): 1.9 min on 16 vCPUs (AMD EPYC).", "pydefect, finite-size charge corrections, 13 runs: 2 to 3 s each on 4 vCPUs, summing to 33 s.", "Its runs, timed or not, include those on the perfect crystal, and the semilocal search for the defect's structures."]}}